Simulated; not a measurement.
{"title": "A matched pair for the selective deposition of ZrO₂: ZrCp(NMe₂)₃, with no inhibitor, on TiN(100) and on Si₃N₄", "precursor": "ZrCp(NMe₂)₃ [(cyclopentadienyl)tris(dimethylamido)zirconium]", "series": ["Selective deposition: each precursor, with no inhibitor, on two surfaces. The first is bare TiN(100), and the second is amorphous Si₃N₄ with 4.3 NH₂ and 4.3 NH per nm²"], "method": "Plane-wave PAW DFT, on periodic slabs. Learned potentials quenched any glass and proposed the poses and paths, and r²SCAN+rVV10 refined the lowest, so it gives the structures, bond lengths and charges. The other functionals' energies are single points on those structures, with hybrids only where the slab has a gap. A lower pose or path may exist, and only a few sorts of first reaction were searched.", "known_errors": "Such calculations failed our test of whether they predict a measured selectivity. A kinetic rule, which we fixed beforehand, turned their energies into a call of growth on one surface, on the other, or with no selectivity. It was right for 22 of 50 published cases (44%), where always saying “no selectivity” is right for 25. Of the 25 selective cases it got 6 and had 3 backwards, and it called 9 of the other 25 selective. Where all the functionals agreed it was right for 19 of 38. On 24 further cases it got 11, as does that same guess. This tests the slabs, the energies and that rule together, and says nothing of any one energy's accuracy. The simpler comparisons of rates that are given here weren't tested themselves, and neither they nor the methods' agreement should be read as a forecast of whether or where a film grows. Each surface is one small, ideal patch, which is taken to stay as it is. A rate is that of the most reactive site that was found, however scarce, so a face with few such sites can seem as reactive as one with many. Steps, grain boundaries, dirt, later reactions, the precursor's decomposition in the gas and the growth of nuclei are left out, so a ratio of first steps' rates isn't a film's selectivity. This method's transition states missed our check against measurements: r²SCAN+rVV10 put 18 of 19, mostly of small molecules on silicon and metals, lower against the gas than experiments do, and was off by 0.38 eV on average (76% of their mean size, or 3.7 decades in a rate at 250 °C), and rev-vdW-DF2 by 0.30 eV (59%). A second check judged r²SCAN+rVV10's mean errors by pass marks that we fixed beforehand. Its measurements are mostly of small molecules, and its desorptions mostly of weakly bound ones, near 200 K. The 55 free-energy barriers to desorption from metals were 22% off, mostly too high, which passes, but is no better than guessing one value for all (rev-vdW-DF2 was 30% off, mostly too low, and misses). Without Au and Ag r²SCAN+rVV10's error is 32%, which would miss. The 31 on bare oxides and graphite were 18% off, which passes (rev-vdW-DF2 was 29% off, and misses). The 20 prefactors of desorption were 1.5 decades off, mostly too high, which only just passes, but is no better than guessing one value for all. The 16 free-energy barriers to a first reaction on metals were 26% off, mostly too low, which misses (rev-vdW-DF2 was 26% off, mostly too low, and misses). The 14 free-energy barriers to a layer's decomposition on metals were 51% off, mostly too high, which misses, and is no better than guessing one value for all (rev-vdW-DF2 was 50% off, and misses). The worst was four times too high, in a perfect layer that left its fragments no free site, and 3 more layers gave no value. The 10 chances that a precursor reacts at a collision were 4.2 decades off, too high in 8, which misses, and is no better than guessing one value for all (rev-vdW-DF2 was 4.0 decades off, too high in 8, and misses). About half of those references are our estimates from the dose that saturates a face, whereas the calculation is for its best site. The 12 chances that H₂ or CH₄ reacts at a collision with a metal were 1.6 decades off, too high in 12, which passes (rev-vdW-DF2 was 1.0 decades off, too high in 10, and passes). The 43 full layers' densities were 27% off, which misses. On metals the outcome was right for 42 of 43 molecules that react on heating, and 18 of 27 that leave whole, which misses. Another 5 of its slowest cases hadn't ended. No rate was checked for a precursor of Mo, Ru or Hf, on a native oxide, or for any precursor on a layer. The Si₃N₄ slab isn't in its lowest form. The values here count from the slab as it was prepared, unless they say otherwise.", "definitions": "Energies are electronic ones, in eV, with no zero-point term. A binding energy, a top and a reaction energy count from the surface and the molecule apart, and are negative where they lie lower. A reaction's top is its highest saddle, or what stands in for one, and its products may lie higher still. Its barrier is that top above the whole molecule's bound state, as it's given. No barrier was searched between that state and the gas or a path's start, so the desorption barrier is taken as the binding's size. A reaction's values are those of the site where its path was followed, and its product may lie lower at another. A table of the fastest reaction's rates takes each method's own fastest at each temperature. A star marks what is bound to the surface, and ·H a molecule or ligand that has taken up a hydrogen.", "rates": {"about": "Rates are by transition-state theory, from each named method's energies on r²SCAN+rVV10's structures, with a value for each temperature. The spread is the range of the methods' logarithms. rev-vdW-DF2 and optB88-vdW are close kin, so their agreement shows little. Gases are ideal, with their translation, rigid rotation, symmetry number and spin. Calculated vibrations are r²SCAN+rVV10's harmonic ones, of the whole molecule and of the surface's light atoms that it engages. A small imaginary one counts as real, and any under 50 cm⁻¹ is raised to that. Estimated vibrations come from a rule of ours, which turns a gas's rigid motions into soft vibrations and is fitted to calculated ones, so their prefactors are only typical ones. On 919 calculated states, most of them outside that fit, it misses the free energy's thermal part by 12% on average (about 13-fold in a rate at 280 °C), and by far more with bulky ligands, so it's shifted to match a like calculated state where there is one. Every site is taken to cover 0.2 nm², to match the calculated one, to ignore its neighbours and to trap each molecule that strikes it while it's empty. Desorption follows from that by detailed balance. “At once” marks a constant over kT/h, about 10¹³ s⁻¹, where this theory fails and no spread is given. A reaction's rate is how fast an unreacted site is converted for good, if that were its only reaction. A product can fall back until its by-product leaves, or until a further step uses it up, which is assumed to take a second. Only the time that a site spends unreacted is counted, so a rate can exceed that step's. The rate includes the wait for a molecule, so it can't exceed the collisions, and methods that all reach that limit may still differ on the barrier. Tunnelling, other conformers and a weakly bound molecule's free gliding are left out, so the spread isn't the whole error. These are single steps on an ideal face, and not rates of growth.", "celsius": [150, 250, 350], "pressures_Pa": {"precursor": 10}}, "surfaces": {"TiN(100)": {"is": "bare TiN(100)", "work_function_eV": {"r²SCAN+rVV10": 2.79}}, "Si₃N₄": {"is": "amorphous Si₃N₄ with 4.3 NH₂ and 4.3 NH per nm²", "note": "This is one patch of 1.2 nm² of one glass, whose sites differ from each other and from other patches'. Its top has tetrahedra that share an edge, which may be unusually reactive.", "slab's_band_edges_from_the_vacuum_eV": {"r²SCAN+rVV10": {"highest_filled": -4.53, "lowest_empty": -0.76}, "HSE06-D3(BJ)": {"highest_filled": -5.15, "lowest_empty": -0.75}}}}, "precursor_on_the_clean_surfaces": {"TiN(100)": {"cell": "1.16 nm², 104 atoms before the gas, 3×3 k-points and 510 eV", "doubts": ["Some of these results are doubtful; see the notes after them."], "whole_molecule": {"held_by": "1 bond between its Zr and the face's N and 3 bonds between its N and the face's Ti", "shortest_distances_Å": {"its Zr to the face's N": 2.37, "its N to the face's Ti": 2.25}, "its_most_stretched_bond": "Zr–N, by 13%", "bader_charge_of_the_bound_molecule_e": -0.39, "binding_energy_eV": {"r²SCAN+rVV10": -2.45, "rev-vdW-DF2": -1.95, "optB88-vdW": -2.25, "spread": "0.50 eV (20%)"}, "vibrations": "calculated", "desorption": {"log10_prefactor_per_second_at_250_C": 23.4, "log10_rate_constant_per_second": {"r²SCAN+rVV10": [-4.3, 1.0, 4.6], "rev-vdW-DF2": [1.7, 5.8, 8.6], "optB88-vdW": [-2.0, 2.9, 6.2], "spread": [6.0, 4.8, 4.0]}}}, "fastest_reaction_by_r²SCAN+rVV10_at_250_C": {"equation": "ZrCp(NMe₂)₃ → Zr(C₅H₅)(NMe₂)₂* + NMe₂*", "doubts": ["Some of these results are doubtful; see the notes after them."], "sort": "scission of its Zr–NMe₂ bond", "lengths_at_its_top_Å": {"Zr–N, parting": 3.66}, "bader_charge_of_the_gas's_atoms_at_its_end_e": -0.5, "barrier_eV": {"r²SCAN+rVV10": 0.81, "rev-vdW-DF2": 0.81, "optB88-vdW": 0.82, "spread": "0.01 eV (1%)"}, "top_eV": {"r²SCAN+rVV10": -1.64, "rev-vdW-DF2": -1.13, "optB88-vdW": -1.43, "spread": "0.51 eV (31%)"}, "reaction_energy_eV": {"r²SCAN+rVV10": -2.86, "rev-vdW-DF2": -2.38, "optB88-vdW": -2.7, "spread": "0.48 eV (17%)"}, "vibrations": "calculated", "log10_prefactor_per_second_at_250_C": 12.4, "notes_on_the_results": {"doubts": ["One of its bonds parts where no saddle was located, so its saddle is that of another stage.", "On its path the molecule comes near its periodic image, so the values include that contact."]}}, "log10_rate_of_the_fastest_reaction_per_site_per_second": {"r²SCAN+rVV10": [3.0, 4.0, 3.8], "rev-vdW-DF2": [2.9, 3.0, 0.4], "optB88-vdW": [2.8, 4.0, 2.9], "spread": [0.2, 1.0, 3.4]}, "other_reactions": [{"equation": "ZrCp(NMe₂)₃ → Zr(NMe₂)₃* + C₅H₅*", "doubts": ["Some of these results are doubtful; see the notes after them."], "r²SCAN+rVV10": {"top_eV": -1.26, "reaction_energy_eV": -2.18}, "notes_on_the_results": {"doubts": ["Its top is a constrained structure, and no saddle.", "At 250 °C its product mostly falls back.", "On its path the molecule comes near its periodic image, so the values include that contact."]}}, {"equation": "ZrCp(NMe₂)₃ → C₁₁H₂₂N₃Zr* + H*, by C–H scission, with the H going to the face's N", "doubts": ["Some of these results are doubtful; see the notes after them."], "r²SCAN+rVV10": {"top_eV": -1.19, "reaction_energy_eV": -1.41}, "notes_on_the_results": {"doubts": ["At 250 °C its product mostly falls back.", "On its path the molecule comes near its periodic image, so the values include that contact.", "Its reaction energy is that of a lower form of the product, to which no way was calculated."]}}], "notes_on_the_results": {"doubts": ["The bound molecule comes within 2.9 Å of its periodic image, so its energy includes that contact."]}}, "Si₃N₄": {"cell": "1.16 nm², 105 atoms before the gas, 1×1 k-points and 510 eV", "whole_molecule": {"held_by": "1 hydrogen bond between its N and the face's H", "shortest_distances_Å": {"its N to the face's H": 2.1}, "bader_charge_of_the_bound_molecule_e": 0.0, "binding_energy_eV": {"r²SCAN+rVV10": -1.1, "rev-vdW-DF2": -0.97, "optB88-vdW": -1.3, "HSE06-D3(BJ)": -1.22, "ωB97M-V": -1.22, "spread": "0.33 eV (30%)"}, "vibrations": "calculated", "desorption": {"log10_prefactor_per_second_at_250_C": 19.1, "log10_rate_constant_per_second": {"r²SCAN+rVV10": [7.3, 9.6, 11.1], "rev-vdW-DF2": [8.8, 10.8, 12.1], "optB88-vdW": [4.9, 7.7, 9.5], "HSE06-D3(BJ)": [5.8, 8.4, 10.1], "ωB97M-V": [5.9, 8.5, 10.1], "spread": [3.9, 3.1, 2.6]}}}, "fastest_reaction_by_r²SCAN+rVV10_at_250_C": {"equation": "N–H* + ZrCp(NMe₂)₃ → N–Zr(C₅H₅)(NMe₂)₂* + HNMe₂", "sort": "exchange of its NMe₂ with the face's N–H", "lengths_at_its_top_Å": {"N–H, parting": 1.25, "H–N, forming": 1.35, "Zr–N, forming": 2.59}, "barrier_eV": {"r²SCAN+rVV10": 0.5, "rev-vdW-DF2": 0.55, "optB88-vdW": 0.56, "HSE06-D3(BJ)": 0.53, "ωB97M-V": 0.58, "spread": "0.08 eV (16%)"}, "top_eV": {"r²SCAN+rVV10": -0.6, "rev-vdW-DF2": -0.42, "optB88-vdW": -0.74, "HSE06-D3(BJ)": -0.69, "ωB97M-V": -0.64, "spread": "0.32 eV (53%)"}, "reaction_energy_with_the_by_product_in_the_gas_eV": {"r²SCAN+rVV10": -0.82, "rev-vdW-DF2": -0.72, "optB88-vdW": -0.95, "HSE06-D3(BJ)": -1.05, "ωB97M-V": -0.99, "spread": "0.33 eV (40%)"}, "desorption_barrier_of_the_by_product_eV": {"r²SCAN+rVV10": 0.28, "rev-vdW-DF2": 0.16, "optB88-vdW": 0.27, "HSE06-D3(BJ)": 0.17, "ωB97M-V": 0.33, "spread": "0.17 eV (61%)"}, "vibrations": "calculated", "log10_prefactor_per_second_at_250_C": 10.9}, "log10_rate_of_the_fastest_reaction_per_site_per_second": {"r²SCAN+rVV10": [2.8, 1.5, 0.6], "rev-vdW-DF2": [0.8, -0.2, -0.8], "optB88-vdW": [4.0, 2.8, 1.7], "HSE06-D3(BJ)": [3.7, 2.4, 1.3], "ωB97M-V": [3.3, 1.9, 0.9], "spread": [3.2, 3.0, 2.5]}, "other_reactions": [{"equation": "N–H* + ZrCp(NMe₂)₃ → N–Zr(NMe₂)₃* + CpH", "r²SCAN+rVV10": {"top_eV": 0.35, "reaction_energy_with_the_by_product_in_the_gas_eV": -0.12}, "notes_on_the_results": {"doubts": ["A neighbouring proton served, and at the path's end its group hasn't got the reacting group's own in return."]}}, {"equation": "ZrCp(NMe₂)₃ → ZrC₁₁H₂₃N₃*, with new covalent bonds, with further changes of bonds", "doubts": ["Some of these results are doubtful; see the notes after them."], "r²SCAN+rVV10": {"top_eV": 0.49, "reaction_energy_eV": -1.54}, "notes_on_the_results": {"doubts": ["Bonds other than its own changed too, and the energies include that.", "Its reaction energy is that of a lower form of the product, to which no way was calculated."]}}]}}, "comparison": {"about": "These are calculated steps on ideal slabs, and no forecast of whether or where a film grows, even where the methods agree. A rule that we built on such steps called 22 of 50 published cases of selective deposition rightly (44%), where always saying “no selectivity” gets 25. What follows comes from the same states as the rates above. The precursor's uptake is how often an empty site gains it for at least a second. Where the bound molecule stays that long, every collision is assumed to count, less any that a calculated saddle before that state turns back. Otherwise it's the collisions times the chance of its likeliest reaction that leaves its central atom there. It has a range where a product can fall back or carry that atom off, or where the whole molecule, if it ignored its neighbours, would fill most sites but leaves within a second, as the further step that uses that state up takes a second or no time. Where r²SCAN+rVV10 has a by-product leave within that second, its calculated exit is the further step, and gives no range.", "log10_of_the_precursor's_uptake_on_TiN(100)_over_that_on_Si₃N₄": {"r²SCAN+rVV10": [1.3, 2.6, 3.3], "rev-vdW-DF2": [3.4, 3.2, "1.3 to 2.3"], "optB88-vdW": [0.2, 1.3, 1.2], "spread": [3.2, 1.9, 2.1]}, "at_250_C": "By r²SCAN+rVV10, on TiN(100) the precursor is taken up by reacting (ZrCp(NMe₂)₃ → Zr(C₅H₅)(NMe₂)₂* + NMe₂*), at about 10^4 s⁻¹. On TiN(100) part of that reaction's way has no calculated top, so the rate may be too high. On Si₃N₄ the precursor is taken up by reacting (N–H* + ZrCp(NMe₂)₃ → N–Zr(C₅H₅)(NMe₂)₂* + HNMe₂), at about 10^1 s⁻¹. Its calculated uptake is at least tenfold faster on TiN(100) by all 3 methods. It's over 1 s⁻¹ on both by r²SCAN+rVV10 and optB88-vdW."}, "run_times": {"about": "Measured hours of all the calculations that this pair draws on, most of which other records share. A card is a GPU.", "programs": ["dft", "dft", "PET-MAD-S 1.6.0", "simple-dftd3 1.7"], "r²SCAN+rVV10": {"core_hours": 1250.81}, "rev-vdW-DF2": {"core_hours": 35.75}, "optB88-vdW": {"core_hours": 62.88}, "HSE06-D3(BJ)": {"core_hours": 10.84, "card_hours": 0.01}, "ωB97M-V": {"core_hours": 31.76, "card_hours": 0.01}, "searches, and other runs": {"core_hours": 227.58, "card_hours": 0.07}}}